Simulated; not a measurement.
{"formula": "C12H12Cl2CoN2", "space_group": "P-1", "property": "band gap", "method": {"name": "HSE06, without phonons or spin–orbit coupling", "program": "dft", "known_error": "In our tests on 44 magnetic insulators of 3d metals, HSE06 missed the measured gap, mostly an edge of absorption, by 0.7 eV on average, and was usually too wide."}, "notes": ["Excitations within a partly filled d shell can absorb light far below this gap.", "Coordinates of k are in the reciprocal axes of the conventional cell.", "The remaining notes are on the crystal's structure and ground state.", "r²SCAN+rVV10 can choose the wrong magnetic order, or give one to a crystal that really has none."], "caution": "The crystal's structure or ground state is in some doubt; see the notes after the results.", "values": {"band_gap_eV": 4.11, "gap_type": "indirect, but nearly direct", "valence_top_at": "zone-boundary point k = (0.5, 0, 0)", "conduction_bottom_at": "zone-boundary point k = (0, 0.5, 0.5)", "least_direct_gap_eV": 4.12, "least_direct_gap_at": "zone-boundary point k = (0, 0.5, 0.5)"}, "structure": {"cell": {"a": 5.283, "b": 8.732, "c": 13.589, "alpha": 86.93, "beta": 82.76, "gamma": 86.62}, "sites": [["N", "2i", 0.1401, 0.1797, 0.334], ["N", "2i", 0.2311, 0.8844, 0.1849], ["H", "2i", 0.0225, 0.9602, 0.8768], ["H", "2i", 0.0172, 0.7151, 0.7853], ["H", "2i", 0.0476, 0.7676, 0.4248], ["H", "2i", 0.1646, 0.5575, 0.9065], ["H", "2i", 0.2258, 0.1553, 0.9612], ["H", "2i", 0.2686, 0.0853, 0.4627], ["H", "2i", 0.2659, 0.4171, 0.9929], ["H", "2i", 0.2853, 0.5032, 0.1595], ["H", "2i", 0.3106, 0.5045, 0.423], ["H", "2i", 0.342, 0.5579, 0.6844], ["H", "2i", 0.467, 0.7142, 0.2406], ["H", "2i", 0.4672, 0.3565, 0.5701], ["Co", "2i", 0.3897, 0.0511, 0.2465], ["C", "2i", 0.012, 0.6567, 0.0923], ["C", "2i", 0.0291, 0.7221, 0.705], ["C", "2i", 0.0411, 0.9198, 0.1296], ["C", "2i", 0.0479, 0.7511, 0.5045], ["C", "2i", 0.0724, 0.1898, 0.9173], ["C", "2i", 0.0992, 0.4652, 0.9596], ["C", "2i", 0.1294, 0.1656, 0.4335], ["C", "2i", 0.2095, 0.6207, 0.1504], ["C", "2i", 0.2115, 0.6345, 0.6474], ["C", "2i", 0.2243, 0.6478, 0.5442], ["C", "2i", 0.3129, 0.7364, 0.1952], ["C", "2i", 0.4158, 0.5594, 0.475], ["Cl", "2i", 0.3476, 0.069, 0.6556], ["Cl", "2i", 0.4771, 0.7901, 0.8813]], "relaxed_in": "r²SCAN+rVV10", "starting_structure": "a measured one from the Crystallography Open Database"}, "ground_state": {"method": "r²SCAN+rVV10", "program": "dft", "energy_above_hull_meV_per_atom": 182, "band_gap_eV": 2.02, "magnetic_order": "antiferromagnetic", "kind_of_order_is_decided_in_this_method": false}, "notes_on_the_results": {"notes": ["The remaining notes are on the crystal's structure and ground state.", "Its volume ends 6% smaller than in the measured structure from which it began. The calculation leaves out thermal and zero-point expansion.", "The magnetic order is undecided, since the lowest states are too close to rank with confidence."]}, "run_times": {"this_property": ["HSE06 single point with band energies (58 atoms, 16 k-points, bands at 4 k-points, spin-polarised): 1.9 min on 32 vCPUs (AMD EPYC)."]}}